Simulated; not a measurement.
{"formula": "Pb4As2S6ICl", "space_group": "Pmn2_1", "property": "electric field gradients and quadrupole couplings", "method": {"name": "r²SCAN+rVV10", "program": "dft", "known_error": "In our tests on 74 crystals, 83 quadrupole couplings of various elements lay typically 10% from the measured ones, and within 25% four times in five, though small ones can be far off."}, "notes": ["The gradients are for atoms at rest. Vzz is the tensor's principal value of largest size. A coupling is the size of eQVzz/h, for the isotope's tabulated quadrupole moment Q (Stone, IAEA, INDC(NDS)-0833, 2021). A site's number counts its element's sites in the structure's order.", "Spin–orbit coupling is left out, which can move the gradients at and beside Pb and I. In our tests it moved some heavy elements' by next to nothing, and Bi's in Bi₂Se₃ by over half.", "We haven't compared a gradient at Pb1, Pb2, Pb3 and Pb4 with measurement, so the known error doesn't cover it.", "The remaining notes are on the crystal's structure and ground state.", "Without spin–orbit coupling, the gap in r²SCAN+rVV10 of a halide of Tl or Pb is typically about 10% too narrow.", "With spin–orbit coupling a gap in r²SCAN+rVV10 is usually too narrow, so it needn't be nearer the real one than the gap without."], "caution": "The crystal's structure or ground state is in some doubt; see the notes after the results.", "values": {"sites": {"Pb1": {"Vzz_1e21_V_per_m2": -15.2, "asymmetry": 0.19}, "Pb2": {"Vzz_1e21_V_per_m2": 20.3, "asymmetry": 0.69}, "Pb3": {"Vzz_1e21_V_per_m2": -15.4, "asymmetry": 0.31}, "Pb4": {"Vzz_1e21_V_per_m2": -15.8, "asymmetry": 0.73}, "As1": {"Vzz_1e21_V_per_m2": -18.6, "asymmetry": 0.01, "isotope": "75As", "quadrupole_coupling_size_MHz": 140, "highest_NQR_line_MHz": 70.0}, "As2": {"Vzz_1e21_V_per_m2": -18.7, "asymmetry": 0.05, "isotope": "75As", "quadrupole_coupling_size_MHz": 141, "highest_NQR_line_MHz": 70.5}, "S1": {"Vzz_1e21_V_per_m2": 13.0, "asymmetry": 0.41, "isotope": "33S", "quadrupole_coupling_size_MHz": 21.8, "highest_NQR_line_MHz": 11.2}, "S2": {"Vzz_1e21_V_per_m2": 13.5, "asymmetry": 0.42, "isotope": "33S", "quadrupole_coupling_size_MHz": 22.6, "highest_NQR_line_MHz": 11.6}, "S3": {"Vzz_1e21_V_per_m2": 13.1, "asymmetry": 0.17, "isotope": "33S", "quadrupole_coupling_size_MHz": 22.0, "highest_NQR_line_MHz": 11.1}, "S4": {"Vzz_1e21_V_per_m2": 13.5, "asymmetry": 0.03, "isotope": "33S", "quadrupole_coupling_size_MHz": 22.7, "highest_NQR_line_MHz": 11.4}, "I": {"Vzz_1e21_V_per_m2": 11.8, "asymmetry": 0.4, "isotope": "127I", "quadrupole_coupling_size_MHz": 196, "highest_NQR_line_MHz": 57.1}, "Cl": {"Vzz_1e21_V_per_m2": 5.92, "asymmetry": 0.2, "Vzz_axis": "at 16° to its shortest bond (to Pb)", "isotope": "35Cl", "quadrupole_coupling_size_MHz": 11.7, "highest_NQR_line_MHz": 5.89}}}, "structure": {"cell": {"a": 6.664, "b": 11.548, "c": 9.459}, "sites": [["Pb", "2a", 0, 0.0711, 0], ["Pb", "2a", 0, 0.1241, 0.4826], ["Pb", "2a", 0, 0.5853, 0.0571], ["Pb", "2a", 0, 0.6253, 0.5944], ["As", "2a", 0, 0.3284, 0.8222], ["As", "2a", 0, 0.8296, 0.2517], ["S", "2a", 0, 0.3481, 0.5859], ["S", "2a", 0, 0.8491, 0.487], ["S", "4b", 0.2483, 0.9561, 0.2026], ["S", "4b", 0.2506, 0.4537, 0.8682], ["I", "2a", 0, 0.2942, 0.1906], ["Cl", "2a", 0, 0.7911, 0.8983]], "relaxed_in": "r²SCAN+rVV10", "starting_structure": "a calculated one from the Materials Project"}, "ground_state": {"method": "r²SCAN+rVV10", "program": "dft", "energy_above_hull_meV_per_atom": 1, "magnetic_order": "none"}, "notes_on_the_results": {"notes": ["By Löwdin's projections, Cl's p orbital along the axis of Vzz holds 1.75 electrons, and the two across it 1.88 each on average. These counts move charge from anions to cations, so they compare only between sites with like neighbours, and to about 0.03 electron. In our tests an imbalance of under 0.2 electron followed the gradient poorly.", "The remaining notes are on the crystal's structure and ground state.", "The ground state's band edges weren't searched for again with spin–orbit coupling, so its gap with that may be too wide."]}, "run_times": {"this_property": ["r²SCAN+rVV10 single point with electric field gradients (28 atoms, 60 k-points): 24 s on 16 vCPUs (AMD EPYC).", "r²SCAN+rVV10 single point (28 atoms, 60 k-points): 52 s on 16 vCPUs (AMD EPYC).", "Together these used 20 vCPU-minutes."]}}